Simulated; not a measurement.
{"formula": "CsKTl2I4", "space_group": "P2/m", "property": "relaxed structure and formation energy", "method": {"name": "r²SCAN+rVV10", "program": "our DFT code"}, "notes": ["A learned potential took the relaxation's first steps, and DFT finished it. No distortion of lower symmetry was looked for, except any that an order of spins or orbitals brings, so the crystal may be unstable against one.", "The values with spin–orbit coupling rest on a further run, with no atom moved. All the others leave it out. In our tests on six compounds, our DFT code and VASP differed by 0.01 eV per atom on average in the coupling's effect on the formation energy.", "The hull is built from a list of measured and predicted phases of these elements, in the same method. Most of those were relaxed by a learned potential and then loosely by DFT, which in a few left the potential's cell as it was.", "Without spin–orbit coupling, which lowers free atoms of Tl, Pb, Bi and Po, the cohesive energy is too high.", "A label such as Tl1 counts that element's sites, in the structure's order.", "The formation energy is relative to bcc Cs, bcc K, hcp Tl and solid I₂.", "Our list of phases has no other structure of this formula, so none was compared.", "Without spin–orbit coupling, the gap in r²SCAN+rVV10 of a halide of Tl or Pb is typically about 10% too narrow.", "With spin–orbit coupling a gap in r²SCAN+rVV10 is usually too narrow, so it needn't be nearer the real one than the gap without."], "structure": {"cell": {"a": 8.786, "b": 5.044, "c": 8.798, "beta": 109.22}, "sites": [["Cs", "1a", 0, 0, 0], ["K", "1f", 0, 0.5, 0.5], ["Tl", "1e", 0.5, 0.5, 0], ["Tl", "1g", 0.5, 0, 0.5], ["I", "2m", 0.2588, 0, 0.7419], ["I", "2n", 0.2676, 0.5, 0.2673]], "relaxed_in": "r²SCAN+rVV10", "before_relaxation": {"source": "a calculated one from the Alexandria database", "space_group": "P2/m", "cell": {"a": 8.945, "b": 5.172, "c": 8.967, "beta": 109.5}, "sites": [["Cs", "1a", 0, 0, 0], ["K", "1f", 0, 0.5, 0.5], ["Tl", "1e", 0.5, 0.5, 0], ["Tl", "1g", 0.5, 0, 0.5], ["I", "2m", 0.2594, 0, 0.7431], ["I", "2n", 0.267, 0.5, 0.267]]}}, "values": {"formation_energy_eV_per_atom": -1.196, "energy_above_hull_meV_per_atom": 40, "cohesive_energy_eV_per_atom": 2.72, "band_gap_eV": 3.19, "gap_is_direct": false, "least_direct_gap_eV": 3.24, "density_g_per_cm3": 4.91, "volume_Å3_per_atom": 46.02, "magnetic_order": "none", "formation_energy_with_spin_orbit_eV_per_atom": -1.146, "band_gap_with_spin_orbit_eV": 2.84, "least_direct_gap_with_spin_orbit_eV": 2.87, "dimensions_of_bonding": 3, "is_polar": false, "nearest_neighbours_Å": {"Tl–I": 3.46, "K–I": 3.59, "Cs–I": 3.7}, "neighbours": {"Cs": "6 I (2 at 3.70 and 4 at 3.71 Å) [CsI₆ octahedron, angles 86 to 94°]", "K": "6 I at 3.59 Å [KI₆ octahedron, angles 86 to 94°]", "Tl1": "6 I (4 at 3.58 and 2 at 3.59 Å) [TlI₆ octahedron, angles 86 to 94°]", "Tl2": "6 I at 3.46 Å [TlI₆ octahedron, angles 86 to 94°]", "I1": "3 Tl (1 at 3.46 and 2 at 3.58 Å), 2 K at 3.59 Å and 1 Cs at 3.70 Å", "I2": "3 Tl (2 at 3.46 and 1 at 3.59 Å), 1 K at 3.59 Å and 2 Cs at 3.71 Å"}, "lowest_mixture_of_other_formulas": [{"formula": "TlI", "space_group": "Cmcm", "share_of_atoms": 0.5, "formation_energy_eV_per_atom": -0.724, "structure_is_from": "the Materials Project"}, {"formula": "CsI", "space_group": "Pm-3m", "share_of_atoms": 0.25, "formation_energy_eV_per_atom": -1.802, "structure_is_from": "the Materials Project"}, {"formula": "KI", "space_group": "Fm-3m", "share_of_atoms": 0.25, "formation_energy_eV_per_atom": -1.693, "structure_is_from": "the Materials Project"}], "energy_above_that_mixture_meV_per_atom": 40}, "notes_on_the_results": {"notes": ["Through its 6 I, each Tl shares edges with 6 Tl. That count leaves out Cs and K.", "No moments survive from a start with parallel spins.", "The band gap is indirect, from the zone-boundary point k = (0, 0.5, 0.5) to the zone-boundary point k = (0.5, 0, 0). The least direct gap lies at the zone-boundary point k = (0.5, 0, 0). Here k is in the reciprocal axes of the conventional cell."], "on_the_method": {"known_error": "On compounds with a large volume per atom in our tests, it missed measured formation enthalpies by 0.06 eV per atom and volumes by 1.7% on average. Its competing phases and elements may have used any of our builds. Put on one zero, their energies agreed within 0.13 meV per atom in nine of ten, but about one magnetic run in fifty ended in another state."}}, "run_times": {"relaxation_and_ground_state": ["The learned potential PET-MAD, first guess at the structure, which DFT may not use (8 atoms): 14 s on 4 vCPUs (AMD EPYC).", "Our DFT code, r²SCAN+rVV10 single point, 2 runs (8 atoms): 9 s (16 k-points) and 19 s (32 k-points, spin-polarised) on 4 vCPUs (Intel Xeon).", "Our DFT code, r²SCAN+rVV10 relaxation, 2 runs (8 atoms): 11 s (32 k-points, 6 steps) and 15 s (120 k-points, 2 steps) on 16 vCPUs (Intel Xeon).", "Our DFT code, r²SCAN+rVV10 single point with band energies (8 atoms, 32 k-points, bands at 48 k-points): 14 s on 16 vCPUs (Intel Xeon).", "Our DFT code, r²SCAN+rVV10 single point with band energies (8 atoms, 32 k-points, bands at 30 k-points): 19 s on 4 vCPUs (Intel Xeon).", "Our DFT code, r²SCAN+rVV10+SOC single point with band energies, 2 runs (8 atoms, 16 k-points): 11 s (with a search for the band edges over many further k-points) and 12 s (bands at 11 k-points) on 16 vCPUs (Intel Xeon).", "Together these used 21 vCPU-minutes."]}}